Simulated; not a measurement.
{"formula": "Li7Ba2", "space_group": "R-3m", "property": "electric field gradients and quadrupole couplings", "method": {"name": "r²SCAN", "program": "dft", "known_error": "In our tests on 74 crystals, 83 quadrupole couplings of various elements lay typically 10% from the measured ones, and within 25% four times in five, though small ones can be far off."}, "notes": ["The gradients are for atoms at rest. Vzz is the tensor's principal value of largest size. A coupling is the size of eQVzz/h, for the isotope's tabulated quadrupole moment Q (Stone, IAEA, INDC(NDS)-0833, 2021). A site's number counts its element's sites in the structure's order."], "caution": "Some of these results are doubtful; see the notes after them.", "structure": {"cell": {"a": 6.606, "c": 45.224}, "sites": [["Li", "3a", 0, 0, 0], ["Li", "6c", 0, 0, 0.1137], ["Li", "6c", 0, 0, 0.2211], ["Li", "9d", 0.5, 0, 0.5], ["Li", "18h", 0.164, 0.836, 0.9404], ["Ba", "6c", 0, 0, 0.3499], ["Ba", "6c", 0, 0, 0.448]], "relaxed_in": "r²SCAN", "starting_structure": "a calculated one from the Alexandria database"}, "values": {"sites": {"Li1": {"Vzz_1e21_V_per_m2": -0.04, "asymmetry": 0.0, "Vzz_axis": "along c", "isotope": "7Li", "quadrupole_coupling_size_MHz": 0.04, "highest_NQR_line_MHz": 0.02}, "Li2": {"Vzz_1e21_V_per_m2": 0.0}, "Li3": {"Vzz_1e21_V_per_m2": -0.01}, "Li4": {"Vzz_1e21_V_per_m2": 0.04, "asymmetry": 0.76, "Vzz_axis": "at right angles to c", "isotope": "7Li", "quadrupole_coupling_size_MHz": 0.04, "highest_NQR_line_MHz": 0.022}, "Li5": {"Vzz_1e21_V_per_m2": -0.03}, "Ba1": {"Vzz_1e21_V_per_m2": -1.03, "asymmetry": 0.0, "isotope": "137Ba", "quadrupole_coupling_size_MHz": 5.86, "highest_NQR_line_MHz": 2.93}, "Ba2": {"Vzz_1e21_V_per_m2": 5.93, "asymmetry": 0.0, "isotope": "137Ba", "quadrupole_coupling_size_MHz": 33.8, "highest_NQR_line_MHz": 16.9}}}, "ground_state": {"method": "r²SCAN", "program": "dft", "energy_above_hull_meV_per_atom": 11, "magnetic_order": "none"}, "notes_on_the_results": {"notes": ["At Li2, Vzz is under 0.005 in size, and is counted as zero.", "At Ba1 and Ba2, a coarser mesh of k-points may change the gradient by up to a quarter, or by 0.04 × 10²¹ V/m² where it is small.", "At Li3 the asymmetry comes out as 0.00, with Vzz along c, and 7Li's coupling and highest NQR line as 0.013 and 0.007 MHz. Only Vzz is given as a value, and it shows only that the gradient is near zero, since in a metal so small a one may be mostly the k-mesh's noise.", "At Li5 the asymmetry comes out as 0.94, with Vzz at 37° to its shortest bond (to Li), and 7Li's coupling and highest NQR line as 0.031 and 0.017 MHz. Only Vzz is given as a value, and it shows only that the gradient is near zero, since in a metal so small a one may be mostly the k-mesh's noise.", "Where the asymmetry is near 1, Vzz's sign and axis say little."]}, "run_times": {"this_property": ["r²SCAN single point with electric field gradients, 2 runs (18 atoms): 8 s (200 k-points) and 20 s (432 k-points) on 16 vCPUs (Intel Xeon)."]}}